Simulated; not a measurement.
{"formula": "CuInTe2", "space_group": "Pmn2_1", "property": "electronic permittivity and Born charges", "method": {"name": "HSE06 perturbation theory, with the ions held, on the structure from r²SCAN+rVV10", "program": "dft", "known_error": "In our tests of HSE06 on 19 crystals without moments, the electronic permittivity was typically 2% from the measured one, and at worst 35% too low."}, "notes": ["HSE06, or a U, can also open a gap in a crystal that is really a metal, and an insulator's response then doesn't apply to it.", "The structure's stability wasn't tested in HSE06.", "The remaining notes are on the crystal's structure and ground state.", "The ground state's two gaps alone don't show whether spin–orbit coupling has inverted the bands.", "r²SCAN+rVV10 puts Cu's and Ag's filled d levels too high, so such a compound's gap is typically 0.6 to 1.1 eV too narrow, and can close."], "caution": "Some of these results are doubtful; see the notes after them.", "values": {"electronic_permittivity": null, "refractive_index": null, "principal_refractive_indices": null, "birefringence": null, "reflectance_below_the_gap": null, "electronic_polarisability_Å3_per_formula_unit": null, "electronic_permittivity_tensor": null, "born_charges_e": null}, "structure": {"cell": {"a": 4.399, "b": 8.812, "c": 6.174}, "sites": [["Cu", "2a", 0, 0.1095, 0], ["In", "2a", 0, 0.6461, 0.0336], ["Te", "2a", 0, 0.3549, 0.2373], ["Te", "2a", 0, 0.9, 0.2892]], "relaxed_in": "r²SCAN+rVV10", "starting_structure": "a calculated one from the Alexandria database"}, "ground_state": {"method": "r²SCAN+rVV10", "program": "dft", "energy_above_hull_meV_per_atom": 49, "magnetic_order": "none"}, "notes_on_the_results": {"notes": ["The numbers that follow are only as calculated, and are too unsure to count as results. The response to a field didn't converge with the k-points of our usual mesh, and no finer one was run. The DFT code puts the error of ε∞ at 2.5.", "Electronic permittivity ε∞, with the ions held: 9.96 along a, 11.95 along b and 11.52 along c, with a mean of 11.14. Well below the gap and above the vibrations, the mean gives a refractive index of 3.338, and the birefringence is 0.301.", "Born charges in e, as means over directions: Cu +0.83, In +2.78, Te1 −2.08 (principal values −2.91, −2.38 and −0.95), Te2 −1.53 (principal values −1.95, −1.33 and −1.30).", "The crystal has no gap in r²SCAN+rVV10, and a separate run found one of 0.35 eV in HSE06. Band gap in HSE06, with spin–orbit coupling: 0.24 eV, against 0.35 eV without it.", "Where the gap without exact exchange is narrow or closed, as it is here, HSE06's electronic permittivity can be far off.", "The remaining notes are on the crystal's structure and ground state.", "The crystal lies 49 meV per atom above another structure of this formula, a measured one (COD 1542207) in space group I-42d."]}, "run_times": {"this_property": ["HSE06 single point (8 atoms, 36 k-points): 43 s on 16 vCPUs (Intel Xeon).", "HSE06 DFPT permittivity and Born charges with their ground state (8 atoms, 36 k-points, 1,120-point k-mesh for the field's response in a reduced basis, 12-point k-mesh for the exact exchange in that response): 32 min on 32 vCPUs (Intel Xeon).", "Together these used 17 vCPU-hours."]}}